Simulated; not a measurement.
{"formula": "Fr2NaYF6", "space_group": "Fm-3m", "property": "relaxed structure and formation energy", "method": {"name": "r²SCAN", "program": "dft", "known_error": "On oxides and halides in our tests, it missed measured formation enthalpies by 0.07 eV per atom and volumes by 1% on average."}, "notes": ["A learned potential took the relaxation's first steps, and DFT finished it. No distortion of lower symmetry was looked for, except any that an order of spins or orbitals brings, so the crystal may be unstable against one.", "The values with spin–orbit coupling rest on a further run, with no atom moved. All the others leave it out.", "The hull is built from a list of measured and predicted phases of these elements, in the same method. Most of those were relaxed by a learned potential and then loosely by DFT, which in a few left the potential's cell as it was.", "Our list of phases has no other structure of this formula, so none was compared.", "Nearly all the compounds of Fr from which the hull is built are copies of like elements' compounds, so a missing competing phase is likelier than usual.", "Francium has no stable isotope, so this crystal is radioactive.", "The gap of a halide in r²SCAN is typically 25 to 35% too narrow, by our tests.", "With spin–orbit coupling a gap in r²SCAN is usually too narrow, so it needn't be nearer the real one than the gap without."], "values": {"formation_energy_eV_per_atom": -3.56, "energy_above_hull_meV_per_atom": 0, "band_gap_eV": 7.5, "gap_is_direct": true, "least_direct_gap_eV": 7.5, "density_g_per_cm3": 5.84, "volume_Å3_per_atom": 19.1, "magnetic_order": "none", "formation_energy_with_spin_orbit_eV_per_atom": -3.56, "band_gap_with_spin_orbit_eV": 7.16, "least_direct_gap_with_spin_orbit_eV": 7.16, "dimensions_of_bonding": 3, "is_polar": false, "nearest_neighbours_Å": {"Y–F": 2.18, "Na–F": 2.39, "Fr–F": 3.23}, "neighbours": {"Fr": "12 F at 3.23 Å [FrF₁₂ cuboctahedron]", "Na": "6 F at 2.39 Å [NaF₆ octahedron]", "Y": "6 F at 2.18 Å [YF₆ octahedron]", "F": "1 Y at 2.18 Å, 1 Na at 2.39 Å and 4 Fr at 3.23 Å"}, "shortest_distances_of_other_pairs_Å": {"Fr–Na": 3.96, "Fr–Y": 3.96}, "lowest_mixture_of_other_formulas": [{"formula": "Fr3YF6", "space_group": "P2_1/c", "share_of_atoms": 0.667, "formation_energy_eV_per_atom": -3.511, "structure_is_by_analogy": true}, {"formula": "NaYF4", "space_group": "P3", "share_of_atoms": 0.2, "formation_energy_eV_per_atom": -4.011, "structure_is_from": "the Materials Project"}, {"formula": "NaF", "space_group": "Fm-3m", "share_of_atoms": 0.133, "formation_energy_eV_per_atom": -2.951, "structure_is_from": "the Materials Project"}], "energy_above_that_mixture_meV_per_atom": -23}, "structure": {"cell": {"a": 9.142}, "sites": [["Fr", "8c", 0.25, 0.25, 0.25], ["Na", "4a", 0, 0, 0], ["Y", "4b", 0.5, 0.5, 0.5], ["F", "24e", 0.2611, 0, 0]], "relaxed_in": "r²SCAN", "before_relaxation": {"source": "a guess, made by putting other elements into another crystal's structure, with its cell estimated from like compounds, by learned potentials and a fit to DFT's volumes", "space_group": "Fm-3m", "cell": {"a": 9.152}, "sites": [["Fr", "8c", 0.25, 0.25, 0.25], ["Na", "4a", 0, 0, 0], ["Y", "4b", 0.5, 0.5, 0.5], ["F", "24e", 0.2588, 0, 0]]}}, "notes_on_the_results": {"notes": ["Through its 6 F, Na shares corners with 6 Y. Through its 6 F, Y shares corners with 6 Na. That count leaves out Fr.", "The formation energy is relative to bcc Fr (a calculated form, as the solid has never been made), bcc Na, hcp Y (ferromagnetic in r²SCAN, unlike the real metal; the moments lower that metal by about 40 meV per Y atom) and F₂ molecules.", "The relaxed crystal is itself among the listed phases, one built by analogy with a form of Cs₂NaYF₆.", "No moments survive from a start with parallel spins.", "The band gap is direct, at Γ. The valence bands are as high at a point near k = (0.29, 0.29, 0), to within 0.01 eV. Here k is in the reciprocal axes of the conventional cell."]}, "run_times": {"relaxation_and_ground_state": ["The learned potential PET-MAD, first guess at the structure, which DFT may not use (10 atoms): 16 s on 4 vCPUs (AMD EPYC).", "r²SCAN single point, 3 runs (10 atoms): from 7 s (3×3×3 k-mesh) to 17 s (4×4×4 k-mesh, spin-polarised) on 4 vCPUs (Intel Xeon), summing to 35 s.", "r²SCAN relaxation (10 atoms, 4×4×4 k-mesh, 6 steps): 17 s on 4 vCPUs (AMD EPYC).", "r²SCAN single point with band energies, 2 runs (10 atoms, 4×4×4 k-mesh): 5 s (bands at 16 k-points) and 13 s (bands at 33 k-points) on 4 vCPUs.", "r²SCAN+SOC single point with band energies (10 atoms, 3×3×3 k-mesh, bands at 8 k-points): 15 s on 4 vCPUs (AMD EPYC).", "r²SCAN+SOC single point with band energies (10 atoms, 3×3×3 k-mesh, with a search for the band edges over many further k-points): 16 s on 16 vCPUs (AMD EPYC).", "Together these used 11 vCPU-minutes."]}}